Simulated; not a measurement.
{"formula": "HgO", "space_group": "P3_221", "property": "surface energy and band edges", "of": {"face": "(1 0 -1 0)", "termination": "O, with Hg at 0.68 Å beneath it as cut"}, "method": {"name": "r²SCAN+rVV10 on a slab, with HSE06 for the band edges that are marked so", "program": "dft", "known_error": "In our tests on ten faces, ionisation energies were on average 0.4 eV off in HSE06 and 0.8 in r²SCAN, and up to 1.1 and 1.7 too low (MgO), and seven faces' affinities 0.3 and 0.4 eV off on average, and up to 0.9 and 1.2; the surface energy is untested."}, "notes": ["The band edges are the crystal's own, and leave out the face's states in the gap.", "Layers, chains or molecules can stay where the learned potential left them, with forces under the limit, so the outer atoms' moves are unsure.", "The cut breaks only long contacts, 25.7 Hg–O (2.81 to 2.86 Å) per nm², for the two new faces together.", "The slab is bare and stoichiometric. A learned potential (PET-OMat) chose its cut and starting positions, from which r²SCAN+rVV10 relaxed it, with its middle held. A reconstruction may have been missed.", "The values leave out spin–orbit coupling.", "The remaining notes are on the crystal's structure and ground state.", "The gap in r²SCAN+rVV10 is typically 20 to 30% too narrow, by our tests."], "structure": {"cell": {"a": 3.567, "c": 8.732}, "sites": [["Hg", "3a", 0.2426, 0, "2/3"], ["O", "3b", 0.537, 0, "1/6"]], "relaxed_in": "r²SCAN+rVV10", "starting_structure": "a calculated one from the Materials Project", "slab": {"atoms": 42, "thickness_A": 21.6, "surface_cell": {"a": 3.57, "b": 8.73, "gamma": 90.0}}}, "values": {"surface_energy_J_per_m2": 0.49, "ionisation_energy_eV": 6.61, "electron_affinity_eV": 5.04, "ionisation_energy_hse06_eV": 7.21, "electron_affinity_hse06_eV": 4.79, "gap_at_face_eV": 1.34, "filled_surface_states_above_valence_top_eV": 0.22, "tensile_surface_stress_averaged_over_directions_N_per_m": 0.0, "outer_atoms_move_out_from_slab_middle_A": {"O": -0.08}}, "ground_state": {"method": "r²SCAN+rVV10", "program": "dft", "energy_above_hull_meV_per_atom": 0, "magnetic_order": "none"}, "run_times": {"this_property": ["The learned potential PET-OMat, first guess at the structure, which DFT may not use (6 atoms): 8 s on 4 vCPUs (Intel Xeon).", "The learned potential PET-OMat, screening and relaxations of candidate slabs, 3 runs (at most 128 atoms): from 70 s (1 face) to 4.8 min (14 faces) on 16 vCPUs (AMD EPYC), summing to 8.5 min.", "r²SCAN+rVV10 relaxation in a fixed cell, 6 runs (cell with vacuum): from 49 s (42 atoms, 10 k-points, 2 steps) to 31 min (132 atoms, 3 k-points, 6 steps) on 16 vCPUs, summing to 71 min.", "r²SCAN+rVV10 single point, 9 runs (cell with vacuum): from 19 s (30 atoms, 18 k-points) to 19 min (132 atoms, 6 k-points) on 16 vCPUs, summing to 46 min.", "r²SCAN+rVV10 single point, 5 runs: from 10 s (6 atoms, 168 k-points) to 46 s (36 atoms, 4 k-points, cell with vacuum) on 4 vCPUs (AMD EPYC), summing to 2.2 min.", "r²SCAN+rVV10 single point with band energies, 3 runs (cell with vacuum): from 3.4 min (54 atoms, 12 k-points, bands at 20 k-points) to 36 min (132 atoms, 6 k-points, bands at 17 k-points) on 16 vCPUs, summing to 43 min.", "r²SCAN+rVV10 single point with band energies, 2 runs (6 atoms, bands at 1 k-point): 3 s (72 k-points) and 4 s (144 k-points) on 4 vCPUs (AMD EPYC).", "HSE06 single point with band energies (6 atoms, 144 k-points, bands at 4 k-points): 37 s on 16 vCPUs (AMD EPYC).", "HSE06 single point, 2 runs (cell with vacuum): 4.0 min (36 atoms, 4 k-points) and 8.6 min (30 atoms, 8 k-points) on 16 vCPUs.", "HSE06 single point (84 atoms, 2 k-points, cell with vacuum): 32 min on 32 vCPUs (AMD EPYC).", "Together these used 66 vCPU-hours.", "These runs were for 3 cuts of its faces together."]}}